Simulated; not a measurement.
{"formula": "Li2Cu2F5", "space_group": "P2_1/m", "property": "magnetic ground state among collinear orders", "method": {"name": "r²SCAN", "program": "dft", "known_error": "On oxides and halides that come out as metals without a U in our tests, it told rightly whether a magnet has a net moment or is an antiferromagnet in 25 of 44, and gave moments to 32 of 38 that have no magnetic order. Its competing phases and elements may have used any of our builds. Put on one zero, their energies agreed within 0.13 meV per atom in nine of ten, but about one magnetic run in fifty ended in another state."}, "notes": ["The moments are spins alone, and a site's is that within a sphere whose radius is about 0.4 of its atom's shortest bond.", "A label such as Cu1 counts that element's sites, in the structure's order.", "Without a U, r²SCAN can turn an insulating oxide or halide with moments into a metal.", "r²SCAN can give a metal moments that are too large, or that the real one lacks, and can choose the wrong order."], "caution": "Some of these results are doubtful; see the notes after them.", "values": {"magnetic_order": "ferromagnetic", "kind_of_order_is_decided_in_this_method": false, "net_moment_μB_per_formula_unit": 1.0, "magnetisation_T": 0.12, "site_moments_μB": {"Cu1": 0.39, "Cu2": 0.51, "F2": 0.07, "F3": 0.04, "F4": 0.03}, "spin_polarisation_at_fermi_level_percent": -100, "whole_band_gap_of_the_insulating_spin_eV": 2.72, "list_of_orders": [{"order": "parallel spins", "energy_meV_per_magnetic_atom": 0}, {"order": "spins opposed in none of the Cu2–Cu2 pairs at 2.71 Å, none of the Cu1–Cu2 pairs at 3.73 Å and all at 5.72 Å", "energy_meV_per_magnetic_atom": 0.2}, {"order": "spins opposed in none of the Cu2–Cu2 pairs at 2.71 Å, all of the Cu1–Cu2 pairs at 3.73 Å and none at 5.72 Å", "energy_meV_per_magnetic_atom": 10.1}, {"order": "spins opposed in all of the Cu2–Cu2 pairs at 2.71 Å, none of the Cu1–Cu2 pairs at 3.73 Å and all at 5.72 Å", "energy_meV_per_magnetic_atom": 46}]}, "structure": {"cell": {"a": 6.901, "b": 2.958, "c": 9.311, "beta": 91.54}, "sites": [["Li", "2e", 0.0922, 0.25, 0.1194], ["Li", "2e", 0.6552, 0.25, 0.672], ["Cu", "2e", 0.1187, 0.25, 0.5922], ["Cu", "2e", 0.5977, 0.25, 0.1004], ["F", "2e", 0.301, 0.25, 0.4563], ["F", "2e", 0.3323, 0.25, 0.7468], ["F", "2e", 0.3599, 0.25, 0.1813], ["F", "2e", 0.8386, 0.25, 0.02], ["F", "2e", 0.9398, 0.25, 0.7331]], "relaxed_in": "r²SCAN", "starting_structure": "a calculated one from the Alexandria database"}, "ground_state": {"method": "r²SCAN", "program": "dft", "energy_above_hull_meV_per_atom": 80}, "notes_on_the_results": {"notes": ["By their coarse meshes of k-points, the list's energies can be several meV off.", "The polarisation is averaged over about 0.1 eV, and is negative since it favours the minority spin.", "The magnetic order is undecided, since the lowest states are too close to rank with confidence. One of them has opposed spins and no net moment, and the values are for another.", "This is the lowest state found from 27 collinear starts. The list's distances and energies, per Cu, are from rougher runs with fewer k-points, on the structure relaxed from parallel spins. With the full k-points, and relaxed only where that promised a gain, the best other state lies 0.2 meV per Cu higher. The list leaves out further states, from +10.1 up.", "It is a half-metal, with its gap in the majority spin."]}}